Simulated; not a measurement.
{"what": "The passage of one Ne atom from the gas through graphene with a divacancy whose 4 rim atoms are replaced by O.", "series": ["Gases through graphene with a divacancy whose 4 rim atoms are replaced by O (the gas changes)", "Ne through openings in graphene (the opening changes)"], "method": "Plane-wave PAW DFT in VASP 6.6.1, with Gaussian smearing of 0.05 eV, and a correction of the energy for the cell's dipole. Structures, and every value that names no other method, are from r²SCAN+rVV10 on a shifted 2×2 k-mesh, at its own lattice constant. Structures, paths and vibrations are on quicker settings (450 eV, coarser grids and softer datasets), and the values under energies are single points at 500 eV. At each minimum and top the next lower total moment was tried too. So was the next higher, if the free guest and the empty sheet have that much, if moments were opposed, or if the gap for turning a spin was under 1.2 eV. Where a low-lying state had two or more unpaired electrons on separate atoms, one start with those opposed was tried as well. The values of HSE06+D3(BJ), rev-vdW-DF2, RPBE+D3(0) are single points at those structures, from r²SCAN+rVV10's lowest spin state and any of another total within 0.4 eV, and not their own minima or saddles. D3 is added by the library dftd3, with no three-body term. Each value under energies includes the change that r²SCAN+rVV10 gave on a shifted 4×4 k-mesh. The periodic cell is neutral, with one guest, and the sheet free-standing, with no substrate or field. Spin is collinear, with no spin–orbit coupling. Energies are static, with no zero-point or thermal terms, except where they say so.", "search": "The learned potential PET-MAD-S 1.6 proposed the structures. It relaxed the gas from 36 random places and turns within the sheet, each at a fixed height and within 2.1 Å of the defect's middle, and from ten above it. From 2 of the lowest of those in which the gas and the sheet stayed whole, it pulled the gas out to both sides, which gave 2 whole ways through. r²SCAN+rVV10 followed the lowest from end to end, by our own optimiser: each image was relaxed across the path, with a spring to its proposed place, and the saddles of any highest humps were then converged with no spring. A saddle's order was tested only in the gas's own vibrations. Minima were relaxed in r²SCAN+rVV10 with every atom free and the cell fixed. No way was tried on which the gas comes out in pieces or changes atoms with the sheet, and reactions weren't searched for, so a lower route or minimum may exist.", "lab_check": "This kind missed four of its five marks against measurements, in r²SCAN+rVV10, one of them only for want of two rates. The barriers out of bilayer silica's cage for Ar, Kr and Xe are 1% under, 11% over and 22% over those that we infer from release temperatures on Ru (Zhong et al., Adv. Funct. Mater. 29, 1806583), so their rise from Ar to Xe is 57% too steep. Ten wells on graphene are 19% deeper in all than values scaled from graphite's, and neon's twice as deep. Three wells' heights are within 4%. Of twelve measured limits on rates through perfect sheets, ten are met, and for two we have no rate. We found no measured barrier for a known vacancy, boundary or hole, so those are unchecked.", "known_errors": "The search can miss a lower path or minimum. Eight random cases were searched again, harder and from another seed: seven gave the same within 2 meV, and one a top 16% higher. In cells 1.8 times as large, three cases on graphene and h-BN had tops and wells within 7%. The other functionals are at the main one's lattice constant, so part of their spread is strain. In graphene and h-BN, RPBE gains about 0.8 eV for each Å by which the sheet's bonds lengthen in all, which can be most of a low barrier, and rev-vdW-DF2 a third of that. On the chalcogenides that turns the relaxations' noise into up to 0.01 eV, or all of helium's well. ", "definitions": "Energies count from the free, relaxed gas and the empty sheet, unless they say otherwise. The path runs from above the sheet to below it. A height is that of the gas's centre of mass over the sheet's middle plane, as that lies about the opening. A well is a minimum in which the gas is whole, and none of its atoms lies within 1.2 times their covalent radii's sum of one of the sheet's. A minimum that fails that test counts as bonded, but for a noble gas's. The energy that is simply called the well's is that of the lowest before the path's first hump, or where the faces are alike, of any deeper one after its last, whose mirror image would come first. One within the opening is any between the first and last humps, and can lie outside the sheet. The contacts are the shortest, and the tightest for the atoms' covalent radii, and needn't be whole shells. An element's widening is the mean move, away from the gas and within the sheet's plane, of its atom that is nearest to the gas and any up to 0.3 Å further.", "empty_sheet": {"cell": "C66O4", "lattice_constant_A": 2.456, "faces_are_alike": true, "widest_straight_channel_radius_to_the_nuclei_A": 1.9, "buckling_A": 0.0, "cell_moment_muB": 0, "about": "It was relaxed from the lowest form that an earlier search, in our DFT code, had found from starts near the plain cut. One whose atoms have hopped to other sites could be lower.", "largest_move_as_the_opening_relaxed_A": 0.1}, "free_gas": {"moment_muB": 0}, "energies": {"top_over_the_free_gas_eV": {"r²SCAN+rVV10": 2.59, "HSE06+D3(BJ)": 2.75, "rev-vdW-DF2": 2.69, "RPBE+D3(0)": 2.92}, "well_over_the_free_gas_eV": {"r²SCAN+rVV10": -0.075, "HSE06+D3(BJ)": -0.032, "rev-vdW-DF2": -0.045, "RPBE+D3(0)": -0.036}, "top_over_the_well_eV": {"r²SCAN+rVV10": 2.66, "HSE06+D3(BJ)": 2.79, "rev-vdW-DF2": 2.73, "RPBE+D3(0)": 2.96}}, "agreement": {"top_over_the_free_gas": "The 4 functionals span 0.33 eV (13% of r²SCAN+rVV10's value), and agree on the sign.", "well_over_the_free_gas": "The 4 functionals span 0.043 eV (57% of r²SCAN+rVV10's value), and agree on the sign."}, "the_gas's_vibrations_per_cm": {"about": "Harmonic, with the sheet held still, and negative where imaginary. Those under about 100 are within the noise.", "at_the_top": [431, 440], "along_the_path": -215}, "what_zero_point_energy_would_add_to_the_top_eV": 0.054, "rates": {"about": "Passages a second through one opening, from the gas at 1 bar, by harmonic transition-state theory with no tunnelling: the prefactor times exp(−top/kT). The prefactor has the ideal gas's free energy, and its vibrations and zero-point energy, free and at the top, with the sheet held still and soft or imaginary modes taken as at least 50 cm⁻¹. It counts one saddle, however many alike there are, and assumes that the opening is empty, so it's rough, by a factor of ten or more. A method whose rate would exceed that at which the gas arrives at the channel is left out.", "at_25_C": {"the_gas's_entropy_J_per_mol_K": 146, "log10_of_arrivals_per_s": 8.6, "log10_of_the_prefactor_per_s": 5.4, "log10_of_the_rate_per_s": {"r²SCAN+rVV10": -38.3, "HSE06+D3(BJ)": -41.0, "rev-vdW-DF2": -40.0, "RPBE+D3(0)": -43.9}, "spread_in_decades": 5.6}, "at_400_C": {"the_gas's_entropy_J_per_mol_K": 163, "log10_of_arrivals_per_s": 8.4, "log10_of_the_prefactor_per_s": 5.7, "log10_of_the_rate_per_s": {"r²SCAN+rVV10": -13.7, "HSE06+D3(BJ)": -14.9, "rev-vdW-DF2": -14.4, "RPBE+D3(0)": -16.1}, "spread_in_decades": 2.5}}, "well_before_the_top": {"height_A": 2.36, "from_the_axis_A": 0.06, "closest_contacts_A": ["Ne to O 3.01", "Ne to O 3.01", "Ne to O 3.05", "Ne to O 3.06", "Ne to C 3.44", "Ne to C 3.44"], "bader_charge_e": -0.01, "largest_move_of_a_sheet_atom_A": 0.01, "cell_moment_muB": 0}, "top_of_the_path": {"height_A": 0.0, "from_the_axis_A": 0.0, "closest_contacts_A": ["Ne to O 2.11", "Ne to O 2.11", "Ne to O 2.11", "Ne to O 2.11", "Ne to C 2.60", "Ne to C 2.60"], "bader_charge_e": -0.03, "widening_A": {"O": 0.13, "C": 0.01}, "largest_move_of_a_sheet_atom_A": 0.61, "cell_moment_muB": 0, "energy_of_deforming_the_sheet_alone_eV": 1.01}, "path": {"about": "In r²SCAN+rVV10 on the quicker settings and the coarser mesh, with the smearing's entropy. Here energies count from the first image, in which the gas is already near the sheet, at about -0.04 eV from the free gas. The images include the saddles that were climbed. The others are only roughly relaxed, on springs, and can lie a few per cent over those. Of two humps that mirror each other only one was climbed.", "images_height_A": [3.0, 2.48, 1.96, 1.49, 0.97, 0.47, 0.0, -0.5, -0.99, -1.51, -1.97, -2.48, -3.0], "images_eV": [0.0, -0.02, 0.01, 0.27, 1.02, 2.11, 2.61, 2.06, 0.98, 0.25, 0.01, -0.02, 0.0], "saddles": [{"height_A": 0.0, "eV": 2.61}]}, "structures": {"about": "Cartesian positions in Å, from r²SCAN+rVV10, of the guest and then of 24 of the sheet's atoms about its way.", "cell": [[14.737, 0.0, 0.0], [-7.368, 12.762, 0.0], [0.0, 0.0, 14.0]], "empty": ["C -1.78 2.49 0.00", "O -0.58 1.81 0.00", "C -1.82 3.89 0.00", "C 1.82 -3.89 0.00", "O 0.58 -1.81 0.00", "C 1.78 -2.49 0.00", "O 1.86 0.40 0.00", "C 3.05 -0.30 0.00", "C 0.63 2.49 0.00", "C 1.84 1.79 0.00", "C -0.60 4.62 0.00", "C 0.63 3.90 0.00", "C 2.99 -1.72 0.00", "C 4.28 0.37 0.00", "C 3.07 2.50 0.00", "C -4.28 -0.37 0.00", "C -4.30 -1.79 0.00", "C -3.07 -2.50 0.00", "C -3.05 0.30 0.00", "O -1.86 -0.40 0.00", "C -2.99 1.72 0.00", "C -0.63 -3.90 0.00", "C -1.84 -1.79 0.00", "C -0.63 -2.49 0.00"], "well_before_the_top": ["Ne -0.04 -0.05 2.35", "C -1.78 2.49 0.00", "O -0.58 1.81 -0.01", "C -1.82 3.89 0.00", "C 1.82 -3.89 0.00", "O 0.58 -1.81 -0.01", "C 1.78 -2.49 -0.01", "O 1.86 0.40 -0.01", "C 3.05 -0.30 0.00", "C 0.63 2.49 0.00", "C 1.84 1.79 0.00", "C -0.60 4.62 0.00", "C 0.63 3.90 0.00", "C 2.99 -1.72 0.00", "C 4.28 0.37 0.00", "C 3.07 2.50 0.00", "C -4.28 -0.37 0.00", "C -4.30 -1.79 0.00", "C -3.07 -2.50 0.00", "C -3.05 0.30 -0.01", "O -1.86 -0.40 -0.01", "C -2.99 1.72 0.00", "C -0.63 -3.90 0.00", "C -1.84 -1.79 0.00", "C -0.63 -2.49 0.00"], "top_of_the_path": ["Ne 0.00 0.00 -0.01", "C -1.81 2.52 0.21", "O -0.63 1.93 0.59", "C -1.83 3.91 0.15", "C 1.83 -3.91 -0.15", "O 0.63 -1.93 -0.60", "C 1.81 -2.52 -0.21", "O 1.98 0.42 0.59", "C 3.08 -0.31 0.21", "C 0.62 2.50 0.39", "C 1.85 1.79 0.39", "C -0.60 4.62 0.20", "C 0.63 3.91 0.25", "C 2.99 -1.72 0.00", "C 4.30 0.36 0.15", "C 3.07 2.50 0.25", "C -4.30 -0.36 -0.15", "C -4.30 -1.79 -0.20", "C -3.07 -2.50 -0.25", "C -3.08 0.31 -0.21", "O -1.98 -0.42 -0.60", "C -2.99 1.72 0.00", "C -0.63 -3.91 -0.25", "C -1.85 -1.79 -0.39", "C -0.62 -2.50 -0.39"]}, "run_times": ["r²SCAN+rVV10 relaxations of the perfect sheet's unit in VASP, at eight lattice constants (2 atoms): 292 s on 8 vCPUs (AMD EPYC).", "r²SCAN+rVV10 relaxation in VASP, with any trials of other spin states, 5 runs (70 to 71 atoms): 1,166 to 1,430 s each on 16 vCPUs (AMD EPYC, Intel Xeon).", "a search for resting places and paths, by the learned potential PET-MAD-S 1.6 (71 atoms): 285 s on 8 vCPUs (AMD EPYC).", "r²SCAN+rVV10 relaxation of one image across its path, in VASP, 13 runs (71 atoms): 298 to 922 s each on 16 vCPUs (AMD EPYC, Intel Xeon).", "r²SCAN+rVV10 search for a saddle in VASP, with the guest's vibrations and any trials of other spin states there (71 atoms): 2,935 s on 16 vCPUs (Intel Xeon).", "single points in VASP, with any trials of other spin states, by r²SCAN+rVV10, rev-vdW-DF2, RPBE+D3(0), 3 runs (70 to 71 atoms): 3,358 to 5,821 s each on 16 vCPUs (AMD EPYC, Intel Xeon).", "single points in VASP, with any trials of other spin states, by r²SCAN+rVV10, HSE06+D3(BJ), 3 runs (70 to 71 atoms): 2,649 to 4,288 s each on 32 vCPUs (AMD EPYC, Intel Xeon).", "single points in VASP, with any trials of other spin states, by r²SCAN+rVV10 (70 atoms): 3,147 s on 16 vCPUs (AMD EPYC).", "single points in VASP, with any trials of other spin states, by r²SCAN+rVV10, rev-vdW-DF2, RPBE+D3(0) (1 atoms): 257 s on 8 vCPUs (AMD EPYC).", "single points in VASP, with any trials of other spin states, by r²SCAN+rVV10, HSE06+D3(BJ) (1 atoms): 100 s on 8 vCPUs (AMD EPYC).", "single points in VASP, with any trials of other spin states, by r²SCAN+rVV10 (1 atoms): 58 s on 8 vCPUs (AMD EPYC)."]}